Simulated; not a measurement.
{"film": "amorphous In–Ga oxide (In:Ga = 1:5)", "defect": "one added H", "method": "Plane-wave PAW DFT in VASP 6.6.1, with the potentials In_d, Ga_d_GW, Zn, O and H, at 450 eV, in a periodic amorphous cell of about 72 metal atoms, made self-consistent at the one k-point (¼, ¼, ¼). Each run begins with a rough one in PBEsol, which in a charged cell gives a BRMIX warning, as it starts from neutral atoms. Every run is a single point at a structure that r²SCAN relaxed in our DFT code, in a cell that a learned potential had quenched. A defect's structure is a minimum from a search about one site. It needn't be the lowest there, nor its charge the stable one. The cell has one defect for about 100 O, and a uniform background cancels any charge. Its O are matched to the perfect film's by the least movement, which also names any vacant site, and a distance from the defect is from the nearest of that site and its H. The O K edge is the absorption of X-rays by one O's 1s electron, in the dipole approximation, as the mean of three polarisations. The cell is made self-consistent, without spin, with a whole 1s electron or half of one taken from that O and from the cell, in the meta-GGA r²SCAN or LAK. With that density held, the empty levels are found at four special k-points. A line's energy is its level, plus the cost in total energy of the whole hole in the same functional, plus one constant for each method, which puts crystalline ZnO's highest peak at 537.6 eV, the median of seven published spectra, which span 1.1 eV. Lines are Gaussians, 1 eV wide at half height, and there are no vibrations or excitations of a second electron. Everything is for 528 to 548 eV. The edge is where the cross-section first reaches 0.25 Mb, the mean energy is weighted by it, and a peak is a maximum that stands out by 3% of the highest. An initial-state shift is the depth of r²SCAN's 1s level with no hole, less the mean in the perfect cell. For that, the levels of the half of the atoms that lie furthest from the defect are aligned with the perfect cell's. The O is the hydroxyl's, or at a vacancy the one within 4 Å whose level the vacancy changes most, up or down. It's compared with the O at the same site of the perfect film. A film's spectrum would be the mean over all its O. The initial-state shifts aren't corrected for the charged defect's periodic images or background. In, Ga and Zn count as bonded to O within 2.65, 2.35 and 2.5 Å, and to H within 2.45, 2.2 and 2.25, and H to O within 1.3.", "film's_making": "The film is modelled by 8 cubic, periodic and stoichiometric cells of 180 atoms, with no surface and no hydrogen of their own. A learned potential cooled each from a melt, at 10 K/ps from 1,900 to 700 K, at no pressure. r²SCAN relaxed the cells to zero pressure, though a cube keeps a shear stress of about 1 GPa, and aged them: it put a vacancy (neutral, and +2) or a proton at each O, or a hydride beside each metal atom, relaxed, undid that and relaxed again, and kept any form that was over 0.04 eV lower with no O–O or metal–metal bond. A wider search can still find lower ones. A sputtered or ALD film isn't made so, and its structure may differ.", "known_errors": "At three sites in r²SCAN with a whole hole, a 3×3×3 mesh in place of the four k-points changed the cross-section by 1% on average, and moved the edge and peaks by at most 0.1 eV, though a faint peak can come or go. No larger cell was tried, and no second code has repeated a spectrum.", "lab_check": "Six measured peaks of crystalline β-Ga₂O₃, In₂O₃ and Mg(OH)₂ were compared with our nearest ones. On the scale that we had fixed beforehand, from the highest peaks of ZnO and MgO, r²SCAN's with a whole hole were 1.0 eV off on average, or 30% of the peaks' spacing, which misses our bar of 15%. That matched different peaks of MgO, so after seeing the spectra we set the scale here on ZnO alone. On it the miss is 0.5 eV (15%) with a whole hole in either functional, which is no fresh test. Half a hole does as well on the oxides, but gives no separate first peak in the hydroxide. The heights weren't checked, and we found no measured spectrum of a film like these or of a defect.", "series": "O K edges: added H atoms in amorphous In–Ga oxide (In:Ga = 1:5)", "cell": {"name": "cell 5, site 119", "atoms_with_no_defect": "In12 Ga60 O108", "side_Å": 12.96, "film's_density_g/cm³": 5.5}, "charge": "+1", "hydrogen_is": "a hydroxyl", "atoms_within_4_Å_of_the_defect_or_described_below,_by_their_numbers_in_this_cell,_xyz_in_Å": "H 180: 0.00 0.00 0.00; O 131: 0.04 -0.76 -0.63; O 114: -0.64 1.36 0.95; Ga 51: -1.57 -1.89 -0.27; O 82: 2.10 0.14 1.49; Ga 70: 0.74 1.36 2.09; O 123: -2.39 -0.75 1.03; In 9: -0.72 0.08 -2.66; Ga 12: -0.87 2.60 -0.37; In 8: 1.86 -1.53 -1.65; O 160: -0.48 2.07 -2.16; O 173: -2.24 -1.03 -1.77; O 101: -0.11 0.11 3.28; O 178: -2.61 1.90 -0.81; Ga 61: -1.78 -0.73 2.83; O 94: 2.19 -2.66 0.04; O 81: 1.19 -0.31 -3.22; O 174: 0.85 3.36 0.11; Ga 55: -3.41 0.62 0.18; O 119: -0.75 -3.37 0.46; O 158: 3.32 0.05 -1.24; Ga 56: 3.63 0.61 0.49; Ga 46: 2.21 -1.29 2.70; Ga 69: 0.93 -3.51 1.13; O 113: 0.97 -2.68 2.80", "O": "atom 131", "is": "a hydroxyl's O", "neighbours_(and_how_many_O_each_metal_has)": "Ga at 2.00 Å (5 O), In at 2.22 Å (6 O), In at 2.32 Å (5 O); H at 0.991 Å", "from_the_defect_Å": 0.99, "in_the_perfect_film": "Ga at 1.84 Å (4 O), In at 2.10 Å (6 O), In at 2.17 Å (5 O)", "moved_from_there_Å": 0.18, "initial-state_shift_in_r²SCAN_eV": 0.6, "of_which_the_change_from_the_perfect_film_eV": 1.49, "absorption_in_the_perfect_film": {"cross-section_in_Mb_at_every_0.5_eV_from_528_eV": {"r²SCAN, whole hole": "0.00 0.00 0.00 0.00 0.00 0.02 0.06 0.16 0.35 0.66 0.87 0.83 0.64 0.54 0.71 0.87 0.78 0.69 0.73 0.86 0.94 0.93 0.89 0.77 0.57 0.48 0.44 0.40 0.38 0.38 0.36 0.38 0.41 0.39 0.35 0.32 0.31 0.31 0.30 0.31 0.31", "r²SCAN, half a hole": "0.00 0.00 0.00 0.00 0.01 0.04 0.09 0.20 0.36 0.57 0.74 0.76 0.65 0.61 0.76 0.86 0.78 0.76 0.84 0.93 1.02 1.08 1.16 1.09 0.88 0.71 0.58 0.52 0.53 0.49 0.46 0.50 0.51 0.47 0.41 0.38 0.36 0.36 0.38 0.39 0.34", "LAK, whole hole": "0.00 0.00 0.00 0.00 0.00 0.02 0.07 0.16 0.36 0.63 0.82 0.79 0.63 0.61 0.81 0.85 0.70 0.65 0.72 0.85 0.91 0.87 0.83 0.73 0.55 0.46 0.42 0.39 0.39 0.40 0.37 0.38 0.41 0.39 0.34 0.31 0.30 0.29 0.28 0.30 0.30"}, "peaks_in_eV_(and_Mb)": {"r²SCAN, whole hole": "533.1 (0.89), 535.5 (0.87), 538.1 (0.94), 544.1 (0.41)", "r²SCAN, half a hole": "533.3 (0.77), 535.4 (0.86), 539.1 (1.17), 543.8 (0.51)", "LAK, whole hole": "533.1 (0.83), 535.3 (0.87), 537.9 (0.91), 544.0 (0.41)"}, "edge_eV": {"r²SCAN, whole hole": 531.78, "r²SCAN, half a hole": 531.68, "LAK, whole hole": 531.77}, "mean_energy_eV": {"r²SCAN, whole hole": 538.48, "r²SCAN, half a hole": 538.87, "LAK, whole hole": 538.47}}, "absorption_with_the_defect": {"cross-section_in_Mb_at_every_0.5_eV_from_528_eV": {"r²SCAN, whole hole": "0.00 0.00 0.00 0.00 0.00 0.00 0.00 0.00 0.00 0.01 0.04 0.12 0.30 0.57 0.78 0.82 0.74 0.81 1.08 1.17 1.11 1.20 1.33 1.31 1.12 0.92 0.74 0.63 0.57 0.54 0.52 0.48 0.43 0.36 0.33 0.30 0.28 0.26 0.25 0.25 0.27", "r²SCAN, half a hole": "0.00 0.00 0.00 0.00 0.00 0.00 0.00 0.00 0.01 0.02 0.07 0.16 0.30 0.46 0.60 0.64 0.57 0.64 0.80 0.82 0.80 0.85 1.02 1.29 1.57 1.55 1.27 1.06 0.98 0.92 0.84 0.75 0.62 0.52 0.47 0.42 0.36 0.32 0.30 0.31 0.31", "LAK, whole hole": "0.00 0.00 0.00 0.00 0.00 0.00 0.00 0.00 0.00 0.01 0.03 0.10 0.26 0.51 0.74 0.84 0.82 0.89 1.12 1.14 1.04 1.15 1.29 1.24 1.06 0.88 0.72 0.63 0.55 0.53 0.52 0.49 0.45 0.38 0.33 0.31 0.29 0.27 0.25 0.24 0.26"}, "peaks_in_eV_(and_Mb)": {"r²SCAN, whole hole": "535.3 (0.82), 537.4 (1.18), 539.2 (1.35)", "r²SCAN, half a hole": "535.3 (0.64), 540.2 (1.61)", "LAK, whole hole": "537.2 (1.17), 539.1 (1.30)"}, "edge_eV": {"r²SCAN, whole hole": 533.88, "r²SCAN, half a hole": 533.84, "LAK, whole hole": 533.97}, "mean_energy_eV": {"r²SCAN, whole hole": 539.54, "r²SCAN, half a hole": 540.33, "LAK, whole hole": 539.57}}, "change_from_the_perfect_film_eV": {"edge": {"r²SCAN, whole hole": 2.1, "r²SCAN, half a hole": 2.15, "LAK, whole hole": 2.2}, "mean energy": {"r²SCAN, whole hole": 1.06, "r²SCAN, half a hole": 1.46, "LAK, whole hole": 1.1}}, "run_times": ["r²SCAN ground state, with core levels and field gradients, in VASP, 2 runs (180 to 181 atoms): 728 to 736 s each on 16 vCPUs (AMD EPYC, Intel Xeon).", "r²SCAN single point with a core hole, and its absorption at that density, in VASP, 2 runs (180 to 181 atoms): 2,480 to 2,869 s each on 16 vCPUs (AMD EPYC).", "r²SCAN single point with half a core hole, and its absorption at that density, in VASP, 2 runs (180 to 181 atoms): 2,589 to 2,745 s each on 16 vCPUs (AMD EPYC).", "LAK single point with a core hole, and its absorption at that density, in VASP, 2 runs (180 to 181 atoms): 2,792 to 2,808 s each on 16 vCPUs (AMD EPYC, Intel Xeon).", "LAK ground state, with core levels and field gradients, in VASP, 2 runs (180 to 181 atoms): 684 to 806 s each on 16 vCPUs (AMD EPYC, Intel Xeon)."]}